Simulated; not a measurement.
{"series": "The ions of MMe3(CH2tBu), in the gas", "what_changes": "the central atom, M", "about": "These values are gathered from the members' own records, and the series may have further members that aren't given here. A pair of members is compared in the methods that have both. The methods disagree on it if two put it in opposite orders, each by more than any stated margin, and it's otherwise too close to tell if one is within that margin. Signs are counted likewise. A percentage is null where the mean size is within the margin. Agreement between methods doesn't show that they're right.", "quantities": [{"quantity": "the vertical ionisation energy, in eV", "methods_and_checks": ["Single points in PySCF, in a triple-zeta basis with diffuse functions (quadruple zeta for CCSD(T)), on ωB97X-D3(BJ) structures, with a shared spin–orbit shift and, unless the value is vertical, zero-point energy. A member may never have been made. The check that follows covers only the members that are marked as within it. On 58 measured vertical ionisation energies of main-group molecules (all closed-shell, and mostly halides, hydrides and organics), ωB97M-V is off by a mean of 0.14 eV (1.3%), which passes the limit of 3% that was set beforehand, as do its trends."], "members": [{"member": "SiMe3(CH2tBu)", "ωB97M-V": 9.71, "PBE0-D3(BJ)": 9.41, "r²SCAN-D4": 9.2, "B2GP-PLYP-D3(BJ)": 9.67, "CCSD(T)": 9.84}, {"member": "GeMe3(CH2tBu)", "ωB97M-V": 9.45, "PBE0-D3(BJ)": 9.18, "r²SCAN-D4": 9.0, "B2GP-PLYP-D3(BJ)": 9.41}, {"member": "SnMe3(CH2tBu)", "ωB97M-V": 9.05, "PBE0-D3(BJ)": 8.79, "r²SCAN-D4": 8.63, "B2GP-PLYP-D3(BJ)": 8.98}], "agreement": {"margin": 0.05, "all methods": {"on_each_member's_sign": {"agree": 3, "disagree": 0}, "on_each_pair's_order": {"agree": 3, "disagree": 0}}, "PBE0-D3(BJ) against ωB97M-V": {"on_each_member's_sign": {"agree": 3, "disagree": 0}, "on_each_pair's_order": {"agree": 3, "disagree": 0}, "mean_difference": -0.277, "mean_absolute_difference_as_percent_of_the_mean_size": 2.9, "mean_absolute_difference_in_changes_between_members_as_percent_of_their_mean_size": 6.1}, "r²SCAN-D4 against ωB97M-V": {"on_each_member's_sign": {"agree": 3, "disagree": 0}, "on_each_pair's_order": {"agree": 3, "disagree": 0}, "mean_difference": -0.46, "mean_absolute_difference_as_percent_of_the_mean_size": 4.9, "mean_absolute_difference_in_changes_between_members_as_percent_of_their_mean_size": 13.6}, "B2GP-PLYP-D3(BJ) against ωB97M-V": {"on_each_member's_sign": {"agree": 3, "disagree": 0}, "on_each_pair's_order": {"agree": 3, "disagree": 0}, "mean_difference": -0.05, "mean_absolute_difference_as_percent_of_the_mean_size": 0.5, "mean_absolute_difference_in_changes_between_members_as_percent_of_their_mean_size": 4.5}}}, {"quantity": "the adiabatic ionisation energy, in eV", "methods_and_checks": ["Single points in PySCF, in a triple-zeta basis with diffuse functions (quadruple zeta for CCSD(T)), on ωB97X-D3(BJ) structures, with a shared spin–orbit shift and, unless the value is vertical, zero-point energy. A member may never have been made. Each ion has the lowest form that any start reached. Other isomers weren't searched for, and may lie lower. The check that follows covers only the members that are marked as within it. On 34 measured adiabatic ionisation energies of main-group molecules (mostly small hydrides, halides and alkyls, and none of Ga, In, Sn or Zn), ωB97M-V is off by a mean of 0.16 eV (1.6%), which passes the limit of 3% that was set beforehand, as do its trends."], "members": [{"member": "SiMe3(CH2tBu)", "ωB97M-V": 8.7, "PBE0-D3(BJ)": 8.5, "r²SCAN-D4": 8.39, "B2GP-PLYP-D3(BJ)": 8.67, "CCSD(T)": 8.82}, {"member": "GeMe3(CH2tBu)", "ωB97M-V": 8.44, "PBE0-D3(BJ)": 8.27, "r²SCAN-D4": 8.16, "B2GP-PLYP-D3(BJ)": 8.43}, {"member": "SnMe3(CH2tBu)", "ωB97M-V": 8.11, "PBE0-D3(BJ)": 7.93, "r²SCAN-D4": 7.82, "B2GP-PLYP-D3(BJ)": 8.07}], "agreement": {"margin": 0.05, "all methods": {"on_each_member's_sign": {"agree": 3, "disagree": 0}, "on_each_pair's_order": {"agree": 3, "disagree": 0}}, "PBE0-D3(BJ) against ωB97M-V": {"on_each_member's_sign": {"agree": 3, "disagree": 0}, "on_each_pair's_order": {"agree": 3, "disagree": 0}, "mean_difference": -0.183, "mean_absolute_difference_as_percent_of_the_mean_size": 2.2, "mean_absolute_difference_in_changes_between_members_as_percent_of_their_mean_size": 5.1}, "r²SCAN-D4 against ωB97M-V": {"on_each_member's_sign": {"agree": 3, "disagree": 0}, "on_each_pair's_order": {"agree": 3, "disagree": 0}, "mean_difference": -0.293, "mean_absolute_difference_as_percent_of_the_mean_size": 3.5, "mean_absolute_difference_in_changes_between_members_as_percent_of_their_mean_size": 5.1}, "B2GP-PLYP-D3(BJ) against ωB97M-V": {"on_each_member's_sign": {"agree": 3, "disagree": 0}, "on_each_pair's_order": {"agree": 3, "disagree": 0}, "mean_difference": -0.0267, "mean_absolute_difference_as_percent_of_the_mean_size": 0.3, "mean_absolute_difference_in_changes_between_members_as_percent_of_their_mean_size": 5.1}}}, {"quantity": "the peak of the total cross section for ionisation by electrons, in Å²", "methods_and_checks": ["The binary-encounter-Bethe (BEB) model, on PySCF's Hartree–Fock orbitals with its threshold moved to DFT's ionisation energy, or on G₀W₀'s levels from ωB97X-D3(BJ). Both have core potentials beyond Ne. On 13 measured peak cross sections of main-group molecules (etchants, CO2 and halides of Si, Ga, Ge and Sn), BEB on Hartree–Fock's levels is off by a mean of 1.54 Å² (20.6%), and it misses the limits that were set beforehand (20% in values, 50% in their differences, and 85% of those with the right sign). On those 13, BEB on G₀W₀'s levels is off by 22.7%, and misses the limits too. On 7 more (alcohols, oxides of nitrogen and C2H2), which are too few to judge, the two are off by 12.5% and 20.6%, or 16.1% and 19.5% with a rough value for SiMe4."], "members": [{"member": "SiMe3(CH2tBu)", "BEB on Hartree–Fock's levels": 25.1, "BEB on G₀W₀'s levels": 28.1}, {"member": "GeMe3(CH2tBu)", "BEB on Hartree–Fock's levels": 25.4, "BEB on G₀W₀'s levels": 28.5}, {"member": "SnMe3(CH2tBu)", "BEB on Hartree–Fock's levels": 26.0, "BEB on G₀W₀'s levels": 29.1}], "agreement": {"BEB on G₀W₀'s levels against BEB on Hartree–Fock's levels": {"on_each_member's_sign": {"agree": 3, "disagree": 0}, "on_each_pair's_order": {"agree": 3, "disagree": 0}, "mean_difference": 3.07, "mean_absolute_difference_as_percent_of_the_mean_size": 12.0, "mean_absolute_difference_in_changes_between_members_as_percent_of_their_mean_size": 11.1}}}, {"quantity": "the mean static electronic polarisability, in Å³", "methods_and_checks": ["ωB97M-V without its VV10 term, in PySCF, with all electrons in x2c-TZVPPall and diffuse functions. The polarisability is the electronic part alone, from the dipole in small static fields. The check that follows covers only the members that are marked as within it. On 16 measured polarisabilities (of hydrides, halides, three metallocenes and OsO4), ωB97M-V is off by a mean of 0.31 Å³ (3.6%), which passes the limit of 6% that was set beforehand, as do its trends."], "members": [{"member": "SiMe3(CH2tBu)", "ωB97M-V": 18.8}, {"member": "GeMe3(CH2tBu)", "ωB97M-V": 19.5}, {"member": "SnMe3(CH2tBu)", "ωB97M-V": 21.0}]}]}